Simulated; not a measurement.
{"formula": "Cs2PbO2", "space_group": "P-1", "property": "lattice thermal conductivity", "of": {"temperature_K": 600}, "method": {"name": "the phonons' Boltzmann equation with three-phonon, four-phonon and isotope scattering, and wave-like tunnelling between branches, on forces from r²SCAN+rVV10", "program": "The DFT code, phono3py 4.13 and FourPhonon 1.3, with our own scripts for the force constants", "known_error": "In our tests near 300 K, some in PBEsol, crystals that were too anharmonic for this method or had imaginary modes came out at 0.3 to 4 times the measured value."}, "notes": ["The crystal is taken as perfectly ordered, and any mixing of its elements on one kind of site, as in a solid solution, would usually lower the conductivity, and greatly if their masses differ widely.", "An element's sites are numbered in the order in which the structure lists them.", "Wavevectors q are in the reciprocal axes of the conventional cell.", "The vibrations are calculated without spin–orbit coupling, which can shift them with such heavy atoms.", "The remaining notes are on the crystal's structure and ground state.", "The gap in r²SCAN+rVV10 is typically 20 to 30% too narrow, by our tests."], "caution": "Some of these results are doubtful; see the notes after them.", "values": {"conductivity_W_per_m_K": null}, "structure": {"cell": {"a": 7.798, "b": 8.022, "c": 10.778, "alpha": 77.19, "beta": 70.15, "gamma": 60.8}, "sites": [["Cs", "2i", -0.0023, 0.2501, 0.497], ["Cs", "2i", 0.012, 0.0545, 0.1774], ["Cs", "2i", 0.4643, 0.9278, 0.8616], ["Cs", "2i", 0.4947, 0.4424, 0.8132], ["Pb", "2i", 0.0349, 0.5575, 0.1259], ["Pb", "2i", 0.4918, 0.2001, 0.5293], ["O", "2i", 0.1919, 0.3161, 0.9904], ["O", "2i", 0.2074, 0.7086, 0.0264], ["O", "2i", 0.2921, 0.9135, 0.3591], ["O", "2i", 0.3344, 0.015, 0.6222]], "relaxed_in": "r²SCAN+rVV10", "starting_structure": "a calculated one from the Materials Project"}, "ground_state": {"method": "r²SCAN+rVV10", "program": "dft", "energy_above_hull_meV_per_atom": 0, "magnetic_order": "none"}, "notes_on_the_results": {"notes": ["The conductivity isn't settled, since in displacements as large as thermal motion's at 600 K the cubic forces are 35.6% of the harmonic ones, and we trust force constants of the lattice at rest only up to 30%. The fitted force constants give no imaginary phonon.", "Its phonons' widths are on average 11.8% of their frequencies, where we trust this perturbation theory only up to 8%. The solution itself came to 0.43 W/(m K), as a mean over directions. That and the figures below may be far off, and count as no values. In our tests, crystals that were too anharmonic mostly came out at 0.4 to 0.9 times their measured conductivities, but CuI at 4 times. The force constants were fitted to the forces in 142 randomly displaced supercells, with Born charges found by perturbation theory with r²SCAN.", "By direction, the solution came to 0.58 W/(m K) along a, 0.44 along b and 0.42 along c, and its principal values are 0.35, 0.36 and 0.59. The lowest lies 45° from the normal to a and b.", "The heat capacity is 1.47 MJ/(m³ K). In displacements as large as classical thermal motion's, the cubic forces are 36% of the harmonic ones. The strongest bonds set that figure, which says little of a loosely held atom. Over all the modes, most of which carry little heat, the phonons' widths are on average 11.8% of their frequencies. Four-phonon collisions make 21% of the scattering of those that carry the heat.", "Half of the heat is carried by phonons below 21 cm⁻¹, and nine tenths below 260, in a spectrum that reaches 521 and whose widest gap runs from 449 to 480. Half is carried by free paths of over 6.3 nm, in modes that hold 0.89% of the heat capacity. Half is carried by phonons that are faster than 1.3 km/s, and half by those that live longer than 4.9 ps. These medians follow whichever modes still carry the heat, so more scattering can raise them.", "By frequency, in steps of 50 cm⁻¹ from zero, the shares of the heat are 78, 9, 0, 1, 1, 2, 1, 2 and 4%, with 2% above 450. By branch, counted from the lowest at each wavevector, the first 6 carry 25, 23, 19, 3, 3 and 1%, and the other 54 together 25%.", "These are the 8 modes with the largest shares of the heat on this mesh of 315 wavevectors, each with its number of equivalent wavevectors, its frequency, speed and lifetime, and their joint share: branch 3 at q = (1/9, −2/63, 0), ×2, 16 cm⁻¹, 2.4 km/s, 13 ps, 2.8%; branch 3 at q = (0, 0, 1/5), ×2, 16 cm⁻¹, 2.4 km/s, 11 ps, 2.4%; branch 1 at q = (1/9, 1/9, 0), ×2, 8 cm⁻¹, 1.4 km/s, 35 ps, 2.0%; branch 3 at q = (1/9, 1/9, 1/5), ×2, 18 cm⁻¹, 2.5 km/s, 8.4 ps, 2.0%; branch 3 at q = (1/9, 1/9, 0), ×2, 15 cm⁻¹, 2.5 km/s, 9.8 ps, 2.0%; branch 2 at q = (1/9, 1/9, 0), ×2, 8 cm⁻¹, 1.4 km/s, 24 ps, 1.6%; branch 2 at q = (0, 0, 1/5), ×2, 9 cm⁻¹, 1.3 km/s, 22 ps, 1.5%; branch 3 at q = (0, 1/7, 0), ×2, 15 cm⁻¹, 2.0 km/s, 9.3 ps, 1.4%. The modes nearest Γ also stand for the longer waves that the mesh misses, so their shares, and those of the lowest frequencies, depend on the mesh. The four-phonon rates are sampled at random, so the lifetime and share of a mode that is scattered mostly that way can be far off.", "It would be 18% higher without four-phonon scattering, the same with one isotope of each element, and the same by relaxation times. Tunnelling between modes gives 47% of it, or 0.20 W/(m K), which is left out of the shares of the heat above. Our own correction for the longest sound waves, which phono3py's mesh samples poorly, gives 8% of the conductivity. In grains of 100 nm, whose walls scatter every phonon, it is 0.41 W/(m K), or 95% as much. That includes 0.20 W/(m K) of tunnelling, which was calculated again with the walls' scattering added to the modes' widths. Of the heat in those grains, tunnelling aside, half is carried below 23 cm⁻¹ and nine tenths below 289, and the lowest three branches carry 64%. With tunnelling, the conductivity within such a grain is 0.55 W/(m K) along a, 0.41 along b and 0.39 along c. Tunnelling isn't calculated again for the mean values without four-phonon scattering and with one isotope of each element, but is held at 0.20 W/(m K).", "By the fitted force constants, the lowest optical mode at Γ is 26 cm⁻¹, with 60% of its kinetic energy on Pb (46% on Pb2 and 14% on Pb1) and 33% on Cs (12% on Cs1); and the lowest mode of the waves that double the cell, at q = (0, 0, 1/2), is 16 cm⁻¹, with 59% of its kinetic energy on Cs (22% on Cs2 and 19% on Cs3) and 36% on Pb (35% on Pb1). Under 40 cm⁻¹ the fit can be off by tens of cm⁻¹, and can hide a weak instability. A mode can be low because its atoms are heavy, so these shares needn't show which atom is held most loosely.", "At 600 K its phonons are strongly damped. Heat then also shifts their frequencies, which is left out, and can change the value by a third or more.", "A separate calculation of its harmonic spectrum, by frozen waves, found no imaginary mode at its own wavevectors."]}, "run_times": {"this_property": ["Drawing of randomly displaced supercells: 2 s on 4 vCPUs (AMD EPYC).", "r²SCAN+rVV10 single point, 140 runs: from 9 s (60 atoms, 2 k-points) to 72 s (100 atoms, 6 k-points) on 16 vCPUs (Intel Xeon), summing to 61 min.", "r²SCAN+rVV10 single point, 6 runs (60 atoms, 1 k-point): 30 to 33 s each on 4 vCPUs (Intel Xeon), summing to 3.2 min.", "r²SCAN DFPT permittivity and Born charges with their ground state (20 atoms, 32 k-points, further k-points of its own for the field's response): 72 s on 16 vCPUs (Intel Xeon).", "phono3py and FourPhonon, phonon Boltzmann transport with three-phonon scattering and randomly sampled four-phonon processes, after a fit of force constants to given forces (20 atoms, 315 three-phonon q-points): 13 min on 16 vCPUs (AMD EPYC).", "Together these used 20 vCPU-hours."]}}